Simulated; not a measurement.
{"formula": "CsCeCo2Br8", "space_group": "R-3", "property": "relaxed structure and formation energy", "method": {"name": "r²SCAN+U+rVV10 (U = 2.3 eV on Co)", "program": "dft", "known_error": "On oxides and halides with a U in our tests, it missed measured formation enthalpies by 0.03 eV per atom and volumes by 2% on average."}, "notes": ["A learned potential took the relaxation's first steps, and DFT finished it. No distortion of lower symmetry was looked for, except any that an order of spins or orbitals brings, so the crystal may be unstable against one.", "The hull is built from a list of measured and predicted phases of these elements, in the same method. Most of those were relaxed by a learned potential and then loosely by DFT, which in a few left the potential's cell as it was.", "The energies of the metals with a U, and of O₂, F₂ and Cl₂, each have a shift that is fitted to measured formation enthalpies.", "A label such as Br1 counts that element's sites, in the structure's order.", "The formation energy is relative to bcc Cs, fcc Ce, Co's fitted energy and solid Br₂.", "Our list of phases has no other structure of this formula, so none was compared.", "r²SCAN leaves the 4f electron of trivalent Ce at the Fermi level, which can make an insulator a metal. A partly filled 4f shell has several states in r²SCAN, and a calculation can end in one that is up to 0.1 eV per atom above the lowest.", "Beside the open 4f shell of trivalent Ce, Eu or Yb, the gap in r²SCAN+U+rVV10 usually opens at the 4f levels, and was 4 to 8 times too narrow in our tests on five oxides.", "r²SCAN+U+rVV10 can choose the wrong magnetic order, or give one to a crystal that really has none.", "The moment on Ce is the spin alone, without the orbital moment, which opposes the spin and is usually larger."], "caution": "Some of these results are doubtful; see the notes after them.", "values": {"formation_energy_eV_per_atom": -1.366, "energy_above_hull_meV_per_atom": 64, "band_gap_eV": 1.18, "gap_is_direct": true, "least_direct_gap_eV": 1.18, "density_g_per_cm3": 4.33, "volume_Å3_per_atom": 32.92, "magnetic_order": "ferromagnetic", "kind_of_order_is_decided_in_this_method": false, "net_moment_μB_per_formula_unit": 7.0, "dimensions_of_bonding": 3, "is_polar": false, "nearest_neighbours_Å": {"Co–Br": 2.34, "Ce–Br": 2.92, "Cs–Br": 3.86}, "neighbours": {"Cs": "12 Br (6 at 3.86 and 6 at 3.95 Å) [CsBr₁₂ cuboctahedron]", "Ce": "6 Br at 2.92 Å [CeBr₆ octahedron]", "Co": "4 Br (1 at 2.34 and 3 at 2.44 Å) [CoBr₄ tetrahedron]", "Br1": "1 Co at 2.34 Å and 3 Cs at 3.95 Å", "Br2": "1 Co at 2.44 Å, 1 Ce at 2.92 Å and 1 Cs at 3.86 Å"}, "lowest_mixture_of_other_formulas": [{"formula": "CsCoBr3", "space_group": "P6_3/mmc", "share_of_atoms": 0.417, "formation_energy_eV_per_atom": -1.277, "structure_is_by_analogy": true}, {"formula": "CeBr3", "space_group": "P6_3/m", "share_of_atoms": 0.333, "formation_energy_eV_per_atom": -2.185, "structure_is_from": "the Materials Project"}, {"formula": "CoBr2", "space_group": "P-3m1", "share_of_atoms": 0.25, "formation_energy_eV_per_atom": -0.679, "structure_is_from": "the Materials Project"}], "energy_above_that_mixture_meV_per_atom": 64}, "structure": {"cell": {"a": 6.833, "c": 29.304}, "sites": [["Cs", "3a", 0, 0, 0], ["Ce", "3b", 0, 0, 0.5], ["Co", "6c", 0, 0, 0.2527], ["Br", "6c", 0, 0, 0.3326], ["Br", "18f", 0.0123, 0.3544, 0.5576]], "relaxed_in": "r²SCAN+U+rVV10 (U = 2.3 eV on Co)", "before_relaxation": {"source": "a calculated one from the Alexandria database", "space_group": "R-3", "cell": {"a": 6.932, "c": 31.528}, "sites": [["Cs", "3a", 0, 0, 0], ["Ce", "3b", 0, 0, 0.5], ["Co", "6c", 0, 0, 0.2463], ["Br", "6c", 0, 0, 0.3202], ["Br", "18f", 0.0012, 0.3403, 0.5548]]}}, "notes_on_the_results": {"notes": ["Through its 6 Br, Ce shares corners with 6 Co. Through its 4 Br, Co shares corners with 3 Ce. That count leaves out Cs.", "The magnetic order is undecided, since the lowest states are too close to rank with confidence.", "Occupations of the d shells' natural orbitals, out of 1 for each spin, with U = 2.3 eV on Co: Co, majority 1.00 × 5 and minority 0.99 × 2, 0.14, 0.11 × 2.", "The electrons with a U may settle in several states, and this is the lowest that a search found in this cell.", "The band gap is direct, at the zone-boundary point k = (0.5, 0, 0.5). Both edges of the gap belong to the majority spin. The valence bands are as high at the zone-boundary point k = (0, 0, 1.5), to within 0.01 eV. Here k is in the reciprocal axes of the conventional cell."]}, "run_times": {"relaxation_and_ground_state": ["The learned potential PET-OMat, first guess at the structure, which DFT may not use (12 atoms): 9 s on 4 vCPUs (AMD EPYC).", "r²SCAN+U+rVV10 single point, 10 runs (12 atoms): from 49 s (16 k-points, spin-polarised, light settings) to 3.9 min (25 k-points, spin-polarised) on 4 vCPUs (Intel Xeon), summing to 20 min.", "r²SCAN+U+rVV10 single point, 21 runs (spin-polarised): from 19 s (12 atoms, 81 k-points, light settings) to 25 min (48 atoms, 32 k-points) on 16 vCPUs, summing to 56 min.", "r²SCAN+U+rVV10 search for the lowest filling of the orbitals, 2 runs (12 atoms, 16 k-points, spin-polarised, light settings): 1.9 to 4.1 min each on 4 vCPUs (Intel Xeon).", "r²SCAN+U+rVV10 relaxation, 2 runs (12 atoms, 25 k-points, spin-polarised): 84 s (2 steps) and 6.3 min (13 steps) on 16 vCPUs (Intel Xeon).", "r²SCAN+U+rVV10 single point with band energies, 2 runs (12 atoms, 128 k-points, spin-polarised): 1.8 min (bands at 51 k-points) and 2.5 min (bands at 26 k-points) on 16 vCPUs (Intel Xeon).", "Together these used 20 vCPU-hours."]}}